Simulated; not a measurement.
{"formula": "Ba6PdAu", "space_group": "P-31c", "property": "orbital make-up of the electronic states", "method": {"name": "r²SCAN, with Löwdin's projections of the states", "program": "our DFT code", "known_error": "In our tests on 61 crystals, our DFT code and VASP agreed within 0.05 eV on a centre and 1 point on a share nine times in ten, but another choice of orbitals often changes a share by 10 to 60% of itself, and typically moves a centre by 0.1 eV, or by 0.3 for an early metal's d and 0.7 for a metal's p."}, "notes": ["Our DFT code projects the states on free atoms' orbitals, made orthogonal by Löwdin's method, and our own script averages over energy, so counts and shares are approximate.", "The values leave out spin–orbit coupling.", "The remaining notes are on the crystal's structure and ground state.", "r²SCAN can give a metal moments that are too large, or that the real one lacks, and can choose the wrong order."], "caution": "Some of these results are doubtful; see the notes after them.", "structure": {"cell": {"a": 7.972, "c": 15.245}, "sites": [["Ba", "12i", 0.0054, 0.3276, 0.1226], ["Pd", "2b", 0, 0, 0], ["Au", "2c", "1/3", "2/3", 0.25]], "relaxed_in": "r²SCAN", "starting_structure": "a calculated one from the Alexandria database"}, "values": {"filled_shells": null, "shares_at_the_fermi_level_percent": null}, "ground_state": {"method": "r²SCAN", "program": "our DFT code", "energy_above_hull_meV_per_atom": 3, "magnetic_order": "ferromagnetic", "kind_of_order_is_decided_in_this_method": false}, "notes_on_the_results": {"notes": ["A run for this analysis departs from the ground state's: a moment differs by 0.44 μB. So one of the two isn't converged, or they are in different states. For that reason its figures, which follow, don't count as the crystal's values. Filled states per atom, of the shells that this analysis covers, with their centre, and in brackets their mean energies around the 10% and the 90% mark: Ba 5p, 6.0 electrons at −14.62 eV (−14.78 to −14.49); Pd 4d, 9.7 electrons at −2.99 eV (−3.03 to −2.91); Au 5d, 9.8 electrons at −4.84 eV (−4.88 to −4.80). Energies are from the Fermi level, and states are counted down to −12 eV, or −17 for Ba 5p. A shell may have gaps between its marks, and a little weight in a distant band can pull either one far out.", "A run for this analysis departs from the ground state's: a moment differs by 0.44 μB. So one of the two isn't converged, or they are in different states. For that reason its figures, which follow, don't count as the crystal's values. States at the Fermi level, per eV and per atom of each element: Ba 5d 0.716, Pd 4d 0.039 and Au 5d 0.026. So the states there are 78% Ba 5d, 1% Pd 4d and 21% in other orbitals. The d shell of Ba is wide enough to take in part of its neighbours' states, so its share can be too high. All the states, of both spins, per eV and atom: 0.687 at the Fermi level. Below it they average 0.808 over 0.3 eV and 0.751 over 1.5 eV, and above it 0.951 and 1.645. Within 1.5 eV of the Fermi level, and averaged over about 0.1 eV, that density is highest (2.68) at +0.80 eV. It is lowest (0.15) at the lower end of that range.", "The remaining notes are on the crystal's structure and ground state.", "The magnetic order is undecided, since no order with opposed spins was tried."]}, "run_times": {"this_property": ["Our DFT code, r²SCAN single point with density of states, 4 runs (16 atoms, 500-point k-mesh for the density of states, spin-polarised): from 1.7 min (75 k-points) to 6.4 min (256 k-points) on 16 vCPUs, summing to 16 min.", "Of these, the runs added for the analysis of the shells (methods run: r²SCAN) used 2.7 vCPU-hours.", "Of these, the runs added for the analysis of the Fermi level (methods run: r²SCAN) used 1.7 vCPU-hours.", "A calculation may also rest on runs that weren't added for it."]}}